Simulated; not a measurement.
{"formula": "CsCeF6", "space_group": "P4_2/m", "property": "magnetic ordering temperature, exchange couplings and magnons", "method": {"name": "r²SCAN linear response, with a classical Monte Carlo", "program": "The DFT code and UppASD 6.0.2", "known_error": "Our tests had too few crystals with such spins to give its error."}, "notes": ["These values belong to the calculated collinear order, which may well not be the real one, and another order would have others.", "The spins are turned slightly, with all the electrons free to relax, and the energy is mapped on E = −Σ J e·e over pairs of unit vectors, so a positive J favours parallel spins.", "The response is on a k-mesh of 64 points, with 172 empty bands and a smearing of 0.05 eV.", "The Curie–Weiss temperature is much rougher than an ordering temperature, and can have the wrong sign where couplings compete.", "With the same couplings, quantum spins S would have mean-field and Curie–Weiss temperatures (S + 1)/S times as large as these classical ones.", "An element's sites are numbered as they come in the structure.", "The remaining notes are on the crystal's structure and ground state.", "Where the moments lie on non-metals, the gap in r²SCAN can be far narrower than a hybrid functional's.", "r²SCAN can choose the wrong magnetic order, or give one to a crystal that really has none."], "caution": "Some of these results are doubtful; see the notes after them.", "values": {"curie_temperature_K": null}, "structure": {"cell": {"a": 6.019, "c": 9.255}, "sites": [["Cs", "2a", 0, 0, 0], ["Ce", "2f", 0.5, 0.5, 0.25], ["F", "4j", 0.3673, 0.4077, 0], ["F", "8k", 0.2221, 0.2939, 0.2823]], "relaxed_in": "r²SCAN", "starting_structure": "a calculated one from the Alexandria database"}, "ground_state": {"method": "r²SCAN", "program": "dft", "energy_above_hull_meV_per_atom": 101, "magnetic_order": "ferromagnetic", "kind_of_order_is_decided_in_this_method": false}, "notes_on_the_results": {"notes": ["None of the figures below is given as a value, since its spins lie on molecules or small clusters, whose atoms turn together, and the model takes each atom for a spin of its own.", "In this calculation it is an insulator. Its spins are F1 0.50 μB, with what they induce around them.", "The chief couplings in meV, each with the first atom's number of such neighbours: F1–F1 +366.9 (1 at 1.95 Å), −0.01 (4 at 6.02 Å), −0.07 (2 at 8.51 Å), 0.00 (2 at 8.51 Å).", "All of one atom's couplings add up to: F1 +367 meV. The model fades them out between 7 and 14 Å, and each sum is of the faded ones, though the chief couplings are given whole.", "This order isn't quite stable in the model, but cooling it in UppASD finds nothing that is lower by a thousandth of its energy.", "In a classical Monte Carlo (UppASD) it is disordered even at a twenty-fifth of the 1420 K of mean field, so no ordering temperature or magnons are given. Its couplings of over a twentieth of the strongest join the spins only into small groups. The Curie–Weiss temperature is +1420 K for these classical spins.", "The remaining notes are on the crystal's structure and ground state.", "The magnetic order is undecided, since the lowest states are too close to rank with confidence."]}, "run_times": {"this_property": ["r²SCAN single point (16 atoms, 75 k-points, spin-polarised, light settings): 8 s on 4 vCPUs (AMD EPYC).", "r²SCAN single point with exchange couplings (16 atoms, 64 k-points, spin-polarised): 84 s on 16 vCPUs (AMD EPYC).", "UppASD, classical Heisenberg Monte Carlo temperature scan with the model's ground state and spin waves (4 spins and 288 couplings per cell, supercells of some thousands of spins): 8 s on 16 vCPUs (AMD EPYC).", "Together these used 25 vCPU-minutes."]}}